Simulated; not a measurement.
{"formula": "Rb2CuAuBr2Cl4", "space_group": "I4/mmm", "property": "spin–orbit splittings at the band edges", "method": {"name": "r²SCAN with spin–orbit coupling", "program": "dft", "known_error": "In our tests on 11 semiconductors with no atom heavier than tellurium, r²SCAN's split-off energies were typically 5% under the measured ones (in Carrier and Wei, arXiv:cond-mat/0403409), while its gaps are usually too narrow, and its spin splittings have had only one test against measurement (Sakano et al., arXiv:1205.3005)."}, "notes": ["The bands, and so the gap, were made self-consistent with spin–orbit coupling, with no atom moved.", "The crystal has an inversion, which with time reversal keeps every level twofold, so no band's spins are split.", "Coordinates of k are in the reciprocal axes of the conventional cell.", "The remaining notes are on the crystal's structure and ground state.", "r²SCAN binds monovalent Cu in halides too weakly against divalent Cu and the metal, by 0.3 to 0.5 eV for each Cu atom in our tests against measurement. So it makes the real CuCl, CuBr and CuI unstable, and halides with less Cu too stable.", "r²SCAN+rVV10 puts Cu's and Ag's filled d levels too high, so such a compound's gap is typically 1 to 2 eV too narrow, and can close."], "values": {"r²SCAN_gap_without_the_coupling_eV": 0.15, "r²SCAN_gap_with_the_coupling_eV": 0.18, "valence_top_at": "near k = (0.33, 0, 0)", "conduction_bottom_at": "near k = (0.5, 0, 0)", "valence_spin_splitting_meV": 0, "valence_spin_splitting_coefficient_α_eV_Å": 0, "conduction_spin_splitting_meV": 0, "conduction_spin_splitting_coefficient_α_eV_Å": 0}, "structure": {"cell": {"a": 7.037, "c": 10.911}, "sites": [["Rb", "4d", 0, 0.5, 0.25], ["Cu", "2a", 0, 0, 0], ["Au", "2b", 0, 0, 0.5], ["Br", "4e", 0, 0, 0.2138], ["Cl", "8h", 0.262, 0.262, 0]], "relaxed_in": "r²SCAN+rVV10", "starting_structure": "a calculated one from the Open Quantum Materials Database"}, "ground_state": {"method": "r²SCAN+rVV10", "program": "dft", "energy_above_hull_meV_per_atom": 30, "magnetic_order": "none"}, "notes_on_the_results": {"notes": ["Without the coupling, neither edge is a threefold level that lies clear of the other bands, so no split-off energy is given."]}, "run_times": {"this_property": ["r²SCAN single point, 2 runs (10 atoms): 8 s (75 k-points) and 14 s (144 k-points) on 4 vCPUs (Intel Xeon).", "r²SCAN single point with band energies, 3 runs (10 atoms, 5×5×5 k-mesh): from 12 s (bands at 7 k-points) to 26 s (bands at 63 k-points) on 4 vCPUs (Intel Xeon), summing to 56 s.", "r²SCAN+SOC single point with band energies (10 atoms, 75 k-points, with a search for the band edges over many further k-points): 7 s on 16 vCPUs (AMD EPYC).", "Together these used 7.1 vCPU-minutes."]}}